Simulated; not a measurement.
{"formula": "CaLa2YSb4", "space_group": "P2/m", "property": "optical response and colour of a metal", "method": {"name": "r²SCAN+rVV10", "program": "dft", "known_error": "In our tests on 21 metals, its reflectance near 633 nm missed the measured one by 4 percentage points in the median, but by 19 to 28 in copper, TiN and AuAl₂, and in an earlier test by 38 in VN."}, "notes": ["The spectrum is that of independent particles, without local fields or spin–orbit coupling. The free electrons' damping isn't calculated, but taken as 0.1 eV. The transitions between bands are smeared by 0.1 eV, and their lifetimes, which would smooth peaks and dips, are left out.", "A reflectance is a flat surface's at normal incidence, and the colour is that of its mirror reflection in daylight. They and ε are means over polarisations. The film is free-standing and has that mean ε, and the sunlight is AM1.5G. The sphere is far smaller than the wavelength, and a value for a range is a mean over photon energy. The dip is the lowest clear local minimum from 390 to 750 nm, and its place is only rough.", "r²SCAN+rVV10 misplaces the f levels of La, so the transitions from or to them are unreliable.", "The lowest plasmon is taken as the first energy at which ε₁ rises through zero with an ε₂ under 2, or under 5 if that zero is sharp. The strongest peak of energy loss can lie far higher. Over 8 eV ε₁ often grazes zero, so the plasmon can be many eV wide, and another zero could have counted. Its energy hasn't been tested against measurement."], "structure": {"cell": {"a": 7.755, "b": 4.545, "c": 7.906, "beta": 109.7}, "sites": [["Ca", "1a", 0, 0, 0], ["La", "1e", 0.5, 0.5, 0], ["La", "1g", 0.5, 0, 0.5], ["Y", "1f", 0, 0.5, 0.5], ["Sb", "2m", 0.2388, 0, 0.7421], ["Sb", "2n", 0.2419, 0.5, 0.2522]], "relaxed_in": "r²SCAN+rVV10", "starting_structure": "a calculated one from the Alexandria database"}, "values": {"unscreened_plasma_energy_of_free_electrons_eV": 2.56, "least_unscreened_plasma_energy_over_polarisations_eV": 2.41, "polarisation_of_plasmon_and_onset": "in the direction in which the crystal conducts best", "lowest_plasmon_eV": 13.92, "interband_onset_eV": null, "reflectance_percent": {"450 nm": 31, "550 nm": 30, "633 nm": 30, "650 nm": 30}, "permittivity_at_633_nm": {"ε1": 4.8, "ε2": 7.2}, "dip_in_reflectance": {"wavelength_nm": 500, "reflectance_percent": 27}, "interband_ε2": {"0.5 eV": 22, "0.75 eV": 16, "1 eV": 14, "1.25 eV": 12, "1.5 eV": 9.0, "2 eV": 7.1, "3 eV": 9.1, "5 eV": 8.5}, "colour_CIELAB": {"L*": 61, "a*": 3, "b*": -2, "C*": 4}, "sunlight_absorbed_by_an_opaque_piece_percent": 63, "daylight_through_a_10_nm_film_percent": 51, "width_of_hyperbolic_range_eV": 0.0, "absorption_of_a_small_sphere_in_water_um2_per_um3": {"400 to 700 nm": 13, "700 to 1350 nm": 9.8}, "mean_interband_ε2_from_800_to_2500_nm": 14}, "ground_state": {"method": "r²SCAN+rVV10", "program": "dft", "energy_above_hull_meV_per_atom": 66, "magnetic_order": "none"}, "notes_on_the_results": {"notes": ["The free electrons' plasma energy is 2.56 eV (2.7 at 9° from a, 2.6 along b and 2.4 nearly perpendicular to the ab plane). The plasmon is given for light polarised in the direction in which the crystal conducts best. That polarisation's ε₁ first rises through zero at 0.50 eV, but with an ε₂ of 23 that is too damped to count as a plasmon. The lowest zero that is sharp, or has little loss, is the plasmon at 13.92 eV.", "Up to 8 eV, the mean ε₂ of the transitions between bands has local peaks of 23 at 0.6 eV and 9.6 at 3.4 eV. For light polarised in the direction in which the crystal conducts best, the ε₂ of the transitions between bands is already over 1 at 0.3 eV, the lowest energy that is looked at, so no onset is given. A clear window, in which it stays under 1 just above the plasmon, is looked for only where the plasmon lies under 5 eV.", "Between 0.5 and 5 eV, a small sphere of it in water absorbs with its most prominent peak at 2.32 eV, where its cross-section for each volume is 14 μm² per μm³ and ε is 3.8 + 6.1i for the polarisation that absorbs most. By 5 eV that cross-section has risen further, to 50. The sphere's plasmon needs ε₁ near −3.5 and a small ε₂.", "From 0.45 eV to 0.93 eV, ε₁ is negative for one polarisation and positive for another, and that is the widest of several such stretches. But to count as hyperbolic it has to be larger in size than ε₂ in both, and no such range is 0.05 eV wide. Within that stretch it comes nearest at 0.54 eV, where ε is −4.8 + 29i along b and 4.2 + 25i at 44° from a."]}, "run_times": {"this_property": ["r²SCAN+rVV10 single point with independent-particle optics (8 atoms, 240 k-points, 120-point k-mesh for the optics, 157 bands, k·p interpolation between the k-points): 45 s on 16 vCPUs (AMD EPYC)."]}}